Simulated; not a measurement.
{"conductor": "Cu (fcc)", "boundary": "Σ3 (111)[1-10] symmetric tilt boundary (the coherent twin)", "disorientation_deg": 60.0, "guest": "Sc", "series": ["The resistance that guests add to the Σ3 (111)[1-10] symmetric tilt boundary of Cu (fcc)", "The resistance that Sc adds to conductors' grain boundaries"], "method": "Landauer transmission at zero bias between two semi-infinite perfect crystals, from plane-wave PAW DFT in our DFT code, in r²SCAN, PBEsol and LAK (the meta-GGA of Lebeda, Aschebrock and Kümmel), all on one structure. The junction's potential comes from a slab of 66 atoms, with about 15 Å or more of each crystal, k-points that span 38 Å or more, a Gaussian smearing of 0.1 eV and no search for lower electronic states. Each crystal's potential comes from a bulk run of its own. The plane waves fade out smoothly around 450 eV in r²SCAN, 360 eV in PBEsol and 570 eV in LAK. The conductance per area, G, is averaged over the electrons' energies at 300 K, with the atoms at rest, and is summed over 925 inequivalent k-points in r²SCAN, which the program refined. With G₁ and G₂ the perfect crystals' ballistic conductances, the specific resistance is 1/G − (1/G₁ + 1/G₂)/2, a formula that takes the arriving electrons' directions to be randomised. 1 fΩ m² is 10⁻¹⁵ Ω m². Those sizes and methods are of the cell with 6.02 guests per nm². The clean boundary has the same cutoffs, in its own repeat.", "structure_found_by": "The clean boundary is flat, ordered and at 0 K. 3,379 trials on interatomic potentials, ranked by the learned potential PET-MAD, proposed its forms. r²SCAN relaxed the best in a periodic bicrystal, whose boundaries are about 12 Å apart, and this is the lowest that ended soundly, or the simplest that ties with it. It was then set between two perfect crystals at r²SCAN's lattice, which were held at the offset of that bicrystal's grains, and r²SCAN relaxed the 19 Å between them again, in a slab with about 7 Å or more of each. At 1.51 guests per nm², a learned potential proposed the guest's sites, r²SCAN relaxed 2 of them, and the lowest sound one was taken. Each denser cell starts from that site in a smaller repeat, with no new search, so it needn't be the lowest form at its coverage, and whether it would form wasn't calculated. Every cell was relaxed as a bicrystal with guests at one of its two boundaries, whose grains could part and slide, and then between perfect crystals as the clean one was. The guests are an ordered array, and not a random one. The dilute guest had no moment over 0.1 μB, so no cell has spin.", "tests": "On 15 ordered grain boundaries in 11 conductors, 25 Å of each crystal in the slab changed the resistance by at most 0.5%. Relaxing a region about 10 Å thicker around each of those boundaries changed its resistance by at most 2%. As a second code, SIESTA with TBtrans repeated 200 of our smaller ordered boundaries in PBEsol, on the same structures and by the same formula. Of those, 95 had a guest, and 183 were drawn at random. It gave no result on 2 more. Our DFT code's whole resistance differed from SIESTA's by a median 1.3%, and by at most 20%. In seven null tests, in which the guest was the host's own atom in a shaken supercell, the resistance came within 1.5% of the clean boundary's, and our margin for a real change is twice that. Without the refined run, what the guests add in the main method moved by a median 0.2% of the clean boundary's resistance, and by at most 3%, in 51 cells of 19 cases. A null test at copper's coherent twin was then 3.6% off, so without that run the margin is 7% at a boundary that reflects under a tenth.", "lab_check": "We found no usable measurement of what a known amount of an impurity adds to a boundary's resistance. On elemental metals' clean boundaries this method missed its lab check, as in earlier studies, since real polycrystals resisted up to several times as much.", "the_dilute_site": {"about": "In r²SCAN, PBEsol and RPBE, on r²SCAN's structures, scaled to each method's lattice, at a fixed length and at 0 K. A negative energy favours the boundary over the guest's lowest site in the bulk. In 20 tests, twice the area moved such an energy by about 0.04 eV on average (3 to 6% of the mean size), and by 0.2 eV at most. The lab check above isn't of these energies.", "sort": "in place of Cu", "distance_from_the_boundary's_plane_A": 2.05, "segregation_energy_eV": {"r²SCAN": 0.05, "PBEsol": 0.05, "RPBE": 0.04}}, "by_coverage": [{"guests_per_nm2": 1.51, "guests'_spacing_along_their_rows_and_between_those_A": [8.8, 7.6], "doubts": ["Some of these results are doubtful; see the notes after them."], "results": {"r²SCAN": {"specific_resistance_fOhm_m2": 0.149, "conductance_per_fOhm_m2": 0.9568, "perfect_crystal's_ballistic_conductance_per_fOhm_m2": 1.12, "percent_of_channels_reflected": 14.3, "program's_estimate_of_the_k_sum's_error_in_the_conductance_percent": 0.9}, "PBEsol": {"specific_resistance_fOhm_m2": 0.151, "conductance_per_fOhm_m2": 0.9541, "perfect_crystal's_ballistic_conductance_per_fOhm_m2": 1.11, "percent_of_channels_reflected": 14.4, "program's_estimate_of_the_k_sum's_error_in_the_conductance_percent": 0.8}, "LAK": {"specific_resistance_fOhm_m2": 0.149, "conductance_per_fOhm_m2": 0.9561, "perfect_crystal's_ballistic_conductance_per_fOhm_m2": 1.12, "percent_of_channels_reflected": 14.3, "program's_estimate_of_the_k_sum's_error_in_the_conductance_percent": 0.8}}, "clean_boundary's_specific_resistance_fOhm_m2": {"r²SCAN": 0.0251, "PBEsol": 0.0267, "LAK": 0.0257}, "added_resistance_fOhm_m2": {"r²SCAN": 0.124, "PBEsol": 0.124, "LAK": 0.124}, "added_as_percent_of_the_clean": {"r²SCAN": 494, "PBEsol": 467, "LAK": 482}, "agreement": "All 3 methods with a value have it raise the resistance, by 467% to 494%.", "in_r²SCAN": {"guest's_neighbours_within_1.25_times_its_shortest_bonds_A": {"Cu": [2.6, 2.6, 2.6, 2.6, 2.6, 2.6, 2.62, 2.62, 2.62, 2.63, 2.63, 2.63]}, "widening_over_the_clean_boundary_A": 0.07, "grains'_slide_from_the_start_A": 0.0, "largest_change_in_a_distance_under_3.5_A_from_the_start_A": 0.01, "guest's_Bader_charge_e": 1.51}, "notes_on_the_results": {"doubts": ["In r²SCAN and PBEsol and LAK this cell or the clean one lacks the second, refined self-consistent run, so their difference is less sure."]}}, {"guests_per_nm2": 3.01, "guests'_spacing_along_their_rows_and_between_those_A": [5.1, 6.6], "doubts": ["Some of these results are doubtful; see the notes after them."], "results": {"r²SCAN": {"specific_resistance_fOhm_m2": 0.279, "conductance_per_fOhm_m2": 0.8501, "perfect_crystal's_ballistic_conductance_per_fOhm_m2": 1.11, "percent_of_channels_reflected": 23.7, "program's_estimate_of_the_k_sum's_error_in_the_conductance_percent": 0.4}, "PBEsol": {"specific_resistance_fOhm_m2": 0.28, "conductance_per_fOhm_m2": 0.8486, "perfect_crystal's_ballistic_conductance_per_fOhm_m2": 1.11, "percent_of_channels_reflected": 23.8, "program's_estimate_of_the_k_sum's_error_in_the_conductance_percent": 0.4}, "LAK": {"specific_resistance_fOhm_m2": 0.285, "conductance_per_fOhm_m2": 0.8458, "perfect_crystal's_ballistic_conductance_per_fOhm_m2": 1.11, "percent_of_channels_reflected": 24.1, "program's_estimate_of_the_k_sum's_error_in_the_conductance_percent": 0.4}}, "clean_boundary's_specific_resistance_fOhm_m2": {"r²SCAN": 0.0251, "PBEsol": 0.0267, "LAK": 0.0257}, "added_resistance_fOhm_m2": {"r²SCAN": 0.254, "PBEsol": 0.254, "LAK": 0.259}, "added_as_percent_of_the_clean": {"r²SCAN": 1012, "PBEsol": 952, "LAK": 1010}, "agreement": "All 3 methods with a value have it raise the resistance, by 952% to 1012%.", "in_r²SCAN": {"guest's_neighbours_within_1.25_times_its_shortest_bonds_A": {"Cu": [2.53, 2.53, 2.57, 2.57, 2.59, 2.59, 2.63, 2.63, 2.63, 2.64, 2.64, 2.65]}, "widening_over_the_clean_boundary_A": 0.16, "grains'_slide_from_the_start_A": 0.02, "largest_change_in_a_distance_under_3.5_A_from_the_start_A": 0.14, "guest's_Bader_charge_e": 1.49}, "notes_on_the_results": {"doubts": ["In r²SCAN and PBEsol and LAK this cell or the clean one lacks the second, refined self-consistent run, so their difference is less sure."]}}, {"guests_per_nm2": 6.02, "guests'_spacing_along_their_rows_and_between_those_A": [4.4, 3.8], "doubts": ["Some of these results are doubtful; see the notes after them."], "results": {"r²SCAN": {"specific_resistance_fOhm_m2": 0.432, "conductance_per_fOhm_m2": 0.7525, "perfect_crystal's_ballistic_conductance_per_fOhm_m2": 1.11, "percent_of_channels_reflected": 32.5, "program's_estimate_of_the_k_sum's_error_in_the_conductance_percent": 0.6}, "PBEsol": {"specific_resistance_fOhm_m2": 0.423, "conductance_per_fOhm_m2": 0.7567, "perfect_crystal's_ballistic_conductance_per_fOhm_m2": 1.11, "percent_of_channels_reflected": 32.0, "program's_estimate_of_the_k_sum's_error_in_the_conductance_percent": 0.7}, "LAK": {"specific_resistance_fOhm_m2": 0.453, "conductance_per_fOhm_m2": 0.7402, "perfect_crystal's_ballistic_conductance_per_fOhm_m2": 1.11, "percent_of_channels_reflected": 33.6, "program's_estimate_of_the_k_sum's_error_in_the_conductance_percent": 0.6}}, "clean_boundary's_specific_resistance_fOhm_m2": {"r²SCAN": 0.0251, "PBEsol": 0.0267, "LAK": 0.0257}, "added_resistance_fOhm_m2": {"r²SCAN": 0.407, "PBEsol": 0.397, "LAK": 0.428}, "added_as_percent_of_the_clean": {"r²SCAN": 1619, "PBEsol": 1488, "LAK": 1666}, "agreement": "All 3 methods with a value have it raise the resistance, by 1488% to 1666%.", "in_r²SCAN": {"guest's_neighbours_within_1.25_times_its_shortest_bonds_A": {"Cu": [2.53, 2.53, 2.53, 2.53, 2.53, 2.53, 2.65, 2.65, 2.65, 2.67, 2.67, 2.67]}, "widening_over_the_clean_boundary_A": 0.26, "grains'_slide_from_the_start_A": 0.01, "largest_change_in_a_distance_under_3.5_A_from_the_start_A": 0.12, "guest's_Bader_charge_e": 1.46}, "notes_on_the_results": {"doubts": ["In r²SCAN and PBEsol and LAK this cell or the clean one lacks the second, refined self-consistent run, so their difference is less sure."]}}], "the_boundary": {"about": "In r²SCAN, for the clean boundary in the periodic bicrystal. A bond joins atoms within 3.05 Å. An atom is disturbed if its neighbours lie, as a root mean square, over a tenth of the shortest bond from their places in either grain. So small an energy is sensitive to the k-points. ", "lattice_constants_A": [3.576, 3.576, 3.576], "energy_J_m2": 0.024, "excess_volume_A3_per_A2": 0.0, "repeat's_area_A2": 5.5, "the_boundary's_plane_is": "a mirror", "disturbed_atoms_per_nm2": 18.1, "net_bonds_missing_per_nm2": 0.0, "shortest_distances_A": {"bicrystal": {"Cu–Cu": 2.53}, "bulk": {"Cu–Cu": 2.53}}}, "structure_at_6.02_guests_per_nm2": {"guest's_place_among_the_atoms_between_counted_from_0": 8, "repeat_in_the_plane_A": [[3.7926, 2.1896, 0.0], [-3.7926, 2.1896, 0.0]], "lower_crystal": {"fills_the_heights_below_A": 5.133, "vectors_A": [[1.2642, -2.1896, 0.0], [2.5284, 0.0, 0.0], [1.2642, -0.7299, 2.0644]], "atoms_A": [["Cu", -0.009, 2.196, 6.165]]}, "atoms_between_A": [["Cu", -0.018, 2.201, 6.162], ["Cu", 2.519, 2.187, 6.162], ["Cu", -2.529, 2.201, 6.162], ["Cu", 0.025, 3.677, 8.234], ["Cu", 1.22, 1.487, 8.234], ["Cu", -1.274, 1.427, 8.234], ["Cu", 1.255, 2.928, 10.413], ["Cu", -0.009, 0.738, 10.413], ["Sc", -1.273, 2.928, 10.437], ["Cu", 0.039, 2.169, 12.614], ["Cu", -2.586, 2.169, 12.614], ["Cu", 2.519, 2.253, 12.614], ["Cu", -1.273, 2.926, 14.644], ["Cu", 1.256, 2.927, 14.709], ["Cu", -0.009, 0.737, 14.709], ["Cu", -0.013, 3.654, 16.75], ["Cu", 1.26, 1.464, 16.75], ["Cu", -1.273, 1.472, 16.75], ["Cu", -0.007, 2.195, 18.814], ["Cu", -2.538, 2.195, 18.814], ["Cu", 2.52, 2.198, 18.814], ["Cu", -1.272, 2.926, 20.874], ["Cu", -0.008, 0.736, 20.877], ["Cu", 1.256, 2.926, 20.877]], "upper_crystal": {"fills_the_heights_above_A": 21.907, "vectors_A": [[-1.2642, 2.1896, 0.0], [-2.5284, 0.0, 0.0], [-1.2642, 0.7299, 2.0644]], "atoms_A": [["Cu", -0.008, 2.196, 18.81]]}}, "notes_on_the_results": {"doubts": ["In r²SCAN the guest hardly binds to this boundary, if at all, so it wouldn't gather there. Its site lies 2.0 Å from the plane."]}, "run_times": ["r²SCAN relaxation between two leads, in our DFT code, 2 runs (15 to 42 atoms): 8 to 170 s each on 16 vCPUs (AMD EPYC, Intel Xeon Platinum 8259CL).", "r²SCAN relaxation of a bicrystal and its third vector, in our DFT code (144 atoms): 86 s on 32 vCPUs (AMD EPYC).", "r²SCAN relaxation of a bicrystal and its third vector, in our DFT code (144 atoms): 11 s on one H200.", "r²SCAN relaxation between two leads, in our DFT code, 2 runs (90 to 156 atoms): 145 to 166 s each on 32 vCPUs (AMD EPYC, AMD EPYC 9755).", "r²SCAN transmission in our DFT code, 2 runs (138 to 252 atoms): 3,386 to 7,215 s each on 32 vCPUs (Intel Xeon).", "PBEsol transmission in our DFT code, 2 runs (138 to 252 atoms): 2,129 to 2,158 s each on 32 vCPUs (AMD EPYC, AMD EPYC 9755).", "LAK transmission in our DFT code, in which at least one calculation stopped for want of memory (252 atoms): 501 s on 32 vCPUs (AMD EPYC).", "LAK transmission in our DFT code, 2 runs (138 to 252 atoms): 3,300 to 4,168 s each on 32 vCPUs (AMD EPYC, AMD EPYC 9755).", "r²SCAN transmission in our DFT code, 2 runs (23 to 66 atoms): 49 to 1,325 s each on 16 vCPUs (AMD EPYC, AMD EPYC 9755).", "PBEsol transmission in our DFT code, 2 runs (23 to 66 atoms): 35 to 836 s each on 16 vCPUs (Intel Xeon, Intel Xeon 6975P-C).", "LAK transmission in our DFT code, 2 runs (23 to 66 atoms): 79 to 1,263 s each on 16 vCPUs (Intel Xeon, Intel Xeon 6975P-C).", "r²SCAN relaxation of a bicrystal and its third vector, in our DFT code, 4 runs (36 to 72 atoms): 10 to 143 s each on 16 vCPUs (AMD EPYC, AMD EPYC 9755, Intel Xeon 6975P-C)."]}